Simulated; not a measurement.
{"formula": "ZrTiGa2", "space_group": "Pmmm", "property": "plasma frequency and Fermi velocity", "method": {"name": "r²SCAN", "program": "The DFT code and BoltzTraP2 26.3.1", "known_error": "In our tests on 28 metals, its plasma frequencies missed the measured ones by 13% in the median and were mostly too high, most of all in the magnets Fe and FeSn, at 1.7 and 2.6 times the measured."}, "notes": ["BoltzTraP2 interpolated the bands from 1728 irreducible k-points. The sums over the Fermi surface are at 300 K, without spin–orbit coupling. The plasma frequency is Drude's, unscreened. All electrons are taken to have one mean free path λ, which isn't calculated. Correlations that make electrons heavier are left out.", "These are the figures of the magnetic order that is given, and can change much with that order."], "caution": "The crystal's structure or ground state is in some doubt; see the notes after the results.", "values": {"plasma_frequency_eV": 4.2, "rms_fermi_velocity_1e5_m_per_s": 4.44, "resistivity_times_mean_free_path_1e-16_ohm_m2": 14.1, "lowest_plasma_frequency_eV": 3.65, "highest_plasma_frequency_eV": 4.66, "resistivity_times_mean_free_path_along_best_axis_1e-16_ohm_m2": 10.8, "resistivity_times_mean_free_path_along_worst_axis_1e-16_ohm_m2": 20.3}, "structure": {"cell": {"a": 2.919, "b": 3.969, "c": 5.915}, "sites": [["Zr", "1a", 0, 0, 0], ["Ti", "1c", 0, 0, 0.5], ["Ga", "2t", 0.5, 0.5, 0.2717]], "relaxed_in": "r²SCAN", "starting_structure": "a calculated one from the Alexandria database"}, "ground_state": {"method": "r²SCAN", "program": "dft", "energy_above_hull_meV_per_atom": 92, "magnetic_order": "antiferromagnetic"}, "notes_on_the_results": {"notes": ["The plasma frequency is 4.66 eV along b, 4.22 along a and 3.65 along c, with a root mean square of 4.20. On their own k-mesh, these sums have 0.59 states per eV and atom at the Fermi level.", "The resistivity times λ is 10.8 × 10⁻¹⁶ Ω m² along b, 14.1 along a and 20.3 along c, with a harmonic mean of 14.1.", "The remaining notes are on the crystal's structure and ground state.", "Only some starts reach its moments, and DFT often gives such a metal moments that the real one lacks, so this one's may not be real."]}, "run_times": {"this_property": ["r²SCAN single point with band energies, 8 runs (8 atoms, 1,536 k-points, spin-polarised): from 40 s (bands at 264 k-points) to 98 s (bands at 320 k-points) on 16 vCPUs (Intel Xeon), summing to 8.4 min.", "BoltzTraP2, band interpolation and Boltzmann transport, 4 runs (8 atoms, 14 bands): from 9 s (108 irreducible k-points) to 26 s (1,728 irreducible k-points) on 4 vCPUs (Intel Xeon), summing to 68 s.", "Together these used 2.3 vCPU-hours."]}}